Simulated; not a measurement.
{"formula": "CsMn2V2O7Cl", "space_group": "Pma2", "property": "refractive index and optical absorption", "method": {"name": "r²SCAN+U by independent particles, moved to HSE06's gap, without excitons, local fields, phonons or spin–orbit coupling", "program": "dft", "known_error": "We have no test on magnets, and in our tests on 54 other crystals with direct gaps over 1.2 eV, it missed the refractive index measured below the gap by 3% on average."}, "notes": ["In a magnet one shift for all transitions is crude, and those within an ion's own shell, which colour many such crystals, are missing.", "The onsets share the error of HSE06's gap. In our tests on 44 magnetic insulators of 3d metals, HSE06 missed the measured gap, mostly an edge of absorption, by 0.7 eV on average, and was usually too wide.", "The remaining notes are on the crystal's structure and ground state.", "In our tests on oxides of divalent Mn or Ni, the gap in r²SCAN with a U was mostly too narrow, by up to 1.8 eV.", "r²SCAN+U can choose the wrong magnetic order, or give one to a crystal that really has none."], "caution": "Some of these results are doubtful; see the notes after them.", "values": {"refractive_index_at_long_wavelengths": 1.96, "electronic_permittivity": 3.83, "refractive_index_at_589_nm": 2.03, "refractive_index_at_589_nm_by_polarisation": {"along a": 1.99, "along b": 2.05, "along c": 2.06}, "birefringence_at_long_wavelengths": 0.072, "birefringence_at_589_nm": 0.07, "abbe_number": 15, "onset_of_direct_absorption_at_1_per_μm_eV": 3.19, "onset_above_band_gap_eV": 0.03, "onset_of_direct_absorption_at_10_per_μm_eV": 3.33, "direct_absorption_at_589_nm_per_μm": 0, "efficiency_of_an_ideal_solar_cell_0.5_μm_thick_by_direct_absorption_percent": 2.7}, "structure": {"cell": {"a": 14.924, "b": 5.546, "c": 5.311}, "sites": [["Cs", "2c", 0.25, 0.0393, 0], ["Mn", "2a", 0, 0, 0.4132], ["Mn", "2b", 0, 0.5, 0.0308], ["V", "4d", 0.1366, 0.5178, 0.5061], ["O", "2c", 0.25, 0.4246, 0.4539], ["O", "4d", 0.0688, 0.3259, 0.3379], ["O", "4d", 0.1139, 0.5027, 0.815], ["O", "4d", 0.1203, 0.8006, 0.4036], ["Cl", "2a", 0, 0, 0.8958]], "relaxed_in": "r²SCAN+U (U = 1.7 eV on Mn and 1 eV on V)", "starting_structure": "a calculated one from the Materials Project"}, "ground_state": {"method": "r²SCAN+U", "program": "dft", "energy_above_hull_meV_per_atom": 3, "magnetic_order": "antiferromagnetic"}, "notes_on_the_results": {"notes": ["Every transition is moved up by 0.98 eV, which makes the least direct gap 3.19 eV, as in HSE06. The band gap in HSE06 is 3.16 eV, and without phonons nothing is absorbed between the two.", "The transition across r²SCAN+U's least direct gap is weak: its Kane energy 2|p|²/m is 0.06 eV, as a mean over polarisations (0.17 along a, 0.00 along b and 0.00 along c). The first transition at that point whose mean Kane energy is 1 eV or more lies 2.57 eV higher.", "The polarisations' onsets lie close together: their spread, from where one reaches 1 per μm to where all do, is 0.02 eV.", "Up to 10 eV, the mean ε₂, smoothed, has 8 peaks, of which the lowest in energy and the most prominent are 1.1 at 3.4 eV, 1.8 at 3.8 eV, 3.6 at 6.4 eV and 3.5 at 7.1 eV.", "Sunlight (AM1.5G) offers 1.2 mA/cm² above the band gap of 3.16 eV, of which a film 500 nm thick on a mirror, with no reflection at its front, absorbs 1.0. With only the radiative loss of a perfect absorber with that gap, a film's efficiency would be 2.7%.", "The order of its spins splits polarisations that the given structure makes alike, so the spread of the onsets is unsure, and the birefringence may owe something to that order."]}, "run_times": {"this_property": ["HSE06 single point with band energies (52 atoms, 8 k-points, bands at 5 k-points, spin-polarised): 5.0 min on 32 vCPUs (AMD EPYC).", "r²SCAN+U single point with independent-particle optics, 2 runs (52 atoms, 48 k-points, spin-polarised): 4.5 min (1 k-point for the optics, 158 empty bands) and 2.2 h (256 empty bands) on 16 vCPUs (AMD EPYC).", "Together these used 40 vCPU-hours."]}}